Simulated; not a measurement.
{"film": "amorphous In–Ga–Zn oxide (In:Ga:Zn = 1:1:2)", "defect": "one H in an oxygen vacancy", "method": "Plane-wave PAW DFT in VASP 6.6.1, with the potentials In_d, Ga_d_GW, Zn, O and H, at 450 eV, in a periodic amorphous cell of about 72 metal atoms, made self-consistent at the one k-point (¼, ¼, ¼). Each run begins with a rough one in PBEsol, which in a charged cell gives a BRMIX warning, as it starts from neutral atoms. Every run is a single point at a structure that r²SCAN relaxed in our DFT code, in a cell that a learned potential had quenched. A defect's structure is a minimum from a search about one site. It needn't be the lowest there, nor its charge the stable one. The cell has one defect for about 100 O, and a uniform background cancels any charge. Its O are matched to the perfect film's by the least movement, which also names any vacant site, and a distance from the defect is from the nearest of that site and its H. r²SCAN and LAK are meta-GGAs, and HSE06 is a screened hybrid. A shift is a core electron's binding energy, as XPS sees it, less its element's mean in the perfect cell. An initial-state shift has no hole, and is that of the depth of r²SCAN's 1s level, for the metals too. A shift with the hole comes from the cost in total energy of taking an electron from one atom's O 1s, In 3d, Ga 2p or Zn 2p shell and out of the cell, while the valence electrons relax, without spin, and the atoms and the other core electrons are held. That cost less the 1s level's depth is set against its mean over eight O, or two atoms of that metal, drawn at random from the perfect cell, and the difference is added to the initial-state shift. A defect's cell is aligned with the perfect one on the levels of the half of the atoms that lie furthest from the defect. The atoms described are any hydroxyl's O, the nearest metal to any H on metal and, where electrons are trapped, the nearby metal or pair of metals whose spheres gain most s electrons in r²SCAN. Beside an H, those must also match the metals that hold the electrons in our DFT code. If that leaves no O or no metal, the most changed one is added, which is that within 4 Å whose 1s level the defect moves most, up or down. In, Ga and Zn count as bonded to O within 2.65, 2.35 and 2.5 Å, and to H within 2.45, 2.2 and 2.25, and H to O within 1.3.", "film's_making": "The film is modelled by 8 cubic, periodic and stoichiometric cells of 162 atoms, with no surface and no hydrogen of their own. A learned potential cooled each from a melt, at 30 K/ps from 1,900 to 700 K, at no pressure. Most compositions were cooled more slowly, but those like this one then tend to crystallise. r²SCAN relaxed the cells to zero pressure, though a cube keeps a shear stress of about 1 GPa, and aged them: it put a vacancy (neutral, and +2) or a proton at each O, or a hydride beside each metal atom, relaxed, undid that and relaxed again, and kept any form that was over 0.04 eV lower with no O–O or metal–metal bond. A wider search can still find lower ones. A sputtered or ALD film isn't made so, and its structure may differ.", "known_errors": "An initial-state shift can have the wrong sign beside a defect: in our first 450 or so defects, r²SCAN's hole added 0.4 to 1.0 eV at a hydroxyl, and took 0.3 to 1.0 eV from a metal with trapped electrons, 0.2 ± 0.1 from a hydride's metal and 0.1 ± 0.2 from an O beside a vacancy. Beside a charged defect that was alone, with no free carriers, the shifts would be roughly 0.2 eV higher for each positive charge and lower for each negative one, which can be 100% of them, and that isn't added. The few drawn atoms leave the zero of the shifts with a hole unsure by about 0.04 eV, or 8% of a shift of 0.5 eV. In five defects' cells, a cutoff of 600 eV or four k-points moved r²SCAN's shifts by at most 0.01 eV, or 2% of their mean size. Between gases, such shifts were within about 5% of those of PySCF with all electrons, though each metal had only two or three gases. No larger cell was tried, and no second code has repeated a film.", "lab_check": "Against hydroxyls' measured O 1s shifts in eight crystalline hydroxides and oxyhydroxides, r²SCAN's were 14% (0.16 eV) off on average, mostly too small, which passes our bar of 25%. LAK's and HSE06's were 12% off. In amorphous InGaZnO₄, ZnGa₂O₄ and ZnAl₂O₄, seven separations of O 1s from a metal's line, less the same in that metal's own oxide, were 92% (0.23 eV) off in r²SCAN, which misses that bar, though the sources themselves scatter by 0.1 to 0.3 eV. The shifts of metal–metal bonds in GaSe and InSe had the right sign and were 33% too small, but are too few for a test. No shift at a vacancy or a hydride was checked.", "series": "XPS shifts: single H atoms in oxygen vacancies in amorphous In–Ga–Zn oxide (In:Ga:Zn = 1:1:2)", "cell": {"name": "cell 7, site 139", "atoms_with_no_defect": "In18 Ga18 Zn36 O90", "side_Å": 12.91, "film's_density_g/cm³": 5.67}, "charge": "+1", "hydrogen_is": "H on metal", "metals_about_the_vacant_site_in_the_perfect_film": "GaZn3", "atoms_within_4_Å_of_the_defect_or_described_below,_by_their_numbers_in_this_cell,_xyz_in_Å": "the vacant site: -0.04 0.15 0.26; H 161: 0.00 0.00 0.00; Zn 54: 1.59 0.12 -0.55; Zn 65: -1.40 0.48 -0.87; Zn 69: -0.28 1.70 1.76; O 78: -1.27 2.26 0.15; Ga 34: -0.80 -1.82 1.90; O 98: 0.90 -1.41 2.41; O 110: -0.43 -2.79 0.32; O 94: 1.80 -1.52 -1.66; O 113: 1.56 1.88 -1.61; O 95: -2.32 -0.87 1.86; O 114: -2.75 -0.91 -0.95; O 126: 1.14 2.81 1.20; O 144: 3.09 0.21 0.66; Zn 64: 0.28 -2.77 -1.49; O 117: -1.48 1.30 -2.59; Zn 40: 0.43 3.30 -0.55; O 119: -0.70 0.87 3.42; Zn 56: 0.35 1.48 -3.17; Ga 20: -3.34 -1.75 0.57; Ga 26: -3.02 2.80 0.42", "atoms": [{"line": "O 1s of atom 95", "is": "the most changed O within 4 Å", "neighbours_(and_how_many_O_each_metal_has)": "Ga at 1.80 Å (4 O), Ga at 1.87 Å (4 O), In at 2.13 Å (6 O)", "from_the_defect_Å": 2.96, "in_the_perfect_film": "Ga at 1.84 Å (4 O), Ga at 1.85 Å (4 O), In at 2.11 Å (6 O)", "moved_from_there_Å": 0.15, "initial-state_shift_in_r²SCAN_eV": 0.67, "of_which_the_change_from_the_perfect_film_eV": 0.42, "shift_with_the_hole_eV": {"r²SCAN": 0.88, "LAK": 0.93, "HSE06": 0.93}}, {"line": "Zn 2p of atom 54", "is": "the nearest metal to an H on metal", "neighbours": "O at 1.92, 2.00 and 2.05 Å; H at 1.69 Å; nearest metal Zn at 3.03 Å", "from_the_defect_Å": 1.69, "in_the_perfect_film": "O at 1.93, 1.95, 2.00 and 2.04 Å; nearest metal Ga at 3.14 Å", "moved_from_there_Å": 0.12, "initial-state_shift_in_r²SCAN_eV": 0.51, "of_which_the_change_from_the_perfect_film_eV": 0.66, "shift_with_the_hole_eV": {"r²SCAN": 0.23, "LAK": 0.21, "HSE06": 0.24}}], "other_atoms_within_4_Å": {"columns": "the atom (and its neighbours), its distance from the defect in Å, its initial-state shift in r²SCAN, and the change in that from the perfect film, in eV", "rows": ["Zn 65 (3 O and 1 H, was 4 O) 1.72 0.41 0.56", "Zn 69 (3 O, was 4 O) 2.17 0.83 0.73", "O 78 (GaZn3) 2.45 0.23 0.42", "Ga 34 (4 O) 2.67 0.39 0.55", "O 98 (InGaZn) 2.82 -0.04 0.34", "O 110 (In2GaZn) 2.84 0.10 0.04", "O 94 (In2Zn2) 2.88 0.09 0.01", "O 113 (GaZn3) 2.93 0.55 0.01", "O 114 (InGaZn) 3.05 -0.04 0.05", "O 126 (GaZn2) 3.06 -0.19 0.27", "O 144 (GaZn2) 3.16 0.00 0.07", "Zn 64 (4 O) 3.16 -0.07 0.05", "O 117 (Zn3, was InZn3) 3.26 -0.42 -0.14", "Zn 40 (4 O) 3.28 0.28 0.14", "O 119 (InGaZn2) 3.30 0.74 0.26", "Zn 56 (4 O) 3.52 -0.05 -0.07", "Ga 20 (4 O) 3.81 0.06 0.08", "Ga 26 (4 O) 3.99 -0.06 0.12"]}, "initial-state_shifts_in_r²SCAN_of_the_cell's_89_O": {"mean_change_from_the_perfect_film_of_the_11_within_4_Å_eV": 0.16, "greatest_eV": {"here": 0.89, "at_the_same_sites_in_the_perfect_film": 0.89}, "number_over_+0.8_eV": {"here": 2, "at_the_same_sites_in_the_perfect_film": 2}}, "rough_addition_to_the_shifts_beside_the_defect_if_it_were_alone,_with_no_background_or_free_carriers,_as_a_point_charge_in_the_film's_calculated_static_permittivity_eV": 0.23, "mean_seconds_for_one_hole_on_16_vCPUs,_with_the_last_two_starting_from_r²SCAN's_orbitals": {"the start in PBEsol": 324, "r²SCAN": 478, "LAK": 564, "HSE06": 3192}, "run_times": ["r²SCAN ground state, with core levels and field gradients, in VASP, 2 runs (162 atoms): 710 to 833 s each on 16 vCPUs (AMD EPYC, Intel Xeon).", "single points with a core hole in r²SCAN, then LAK, then HSE06, in VASP, 2 runs (162 atoms): 4,110 to 5,010 s each on 16 vCPUs (AMD EPYC).", "LAK ground state, with core levels and field gradients, in VASP (162 atoms): 1,038 s on 16 vCPUs (AMD EPYC).", "HSE06 ground state, with core levels and field gradients, in VASP (162 atoms): 2,234 s on 16 vCPUs (AMD EPYC)."]}